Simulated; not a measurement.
{"formula": "RbK2Gd(AsO4)2", "space_group": "P-3m1", "property": "refractive index and optical absorption", "method": {"name": "r²SCAN by independent particles, moved to HSE06's gap, without excitons, local fields, phonons or spin–orbit coupling", "program": "dft", "known_error": "We have no test on magnets, and in our tests on 54 other crystals with direct gaps over 1.2 eV, it missed the refractive index measured below the gap by 3% on average."}, "notes": ["In a magnet one shift for all transitions is crude, and those within an ion's own shell, which colour many such crystals, are missing. r²SCAN misplaces the f levels of Gd, so the transitions from or to them are unreliable.", "The remaining notes are on the crystal's structure and ground state.", "The gap in r²SCAN is typically 20 to 30% too narrow, by our tests.", "r²SCAN can choose the wrong magnetic order, or give one to a crystal that really has none."], "caution": "The crystal's structure or ground state is in some doubt; see the notes after the results.", "values": {"refractive_index_at_long_wavelengths": 1.68, "electronic_permittivity": 2.81, "refractive_index_at_589_nm": 1.7, "refractive_index_at_589_nm_by_polarisation": {"across c": 1.69, "along c": 1.71}, "birefringence_at_long_wavelengths": 0.026, "birefringence_at_589_nm": 0.027, "abbe_number": 53, "onset_of_direct_absorption_at_1_per_μm_eV": 6.05, "onset_above_band_gap_eV": 0.3, "onset_of_direct_absorption_at_10_per_μm_eV": 6.93, "direct_absorption_at_589_nm_per_μm": 0, "efficiency_of_an_ideal_solar_cell_0.5_μm_thick_by_direct_absorption_percent": 0.0}, "structure": {"cell": {"a": 5.909, "c": 7.663}, "sites": [["Rb", "1a", 0, 0, 0], ["K", "2d", "1/3", "2/3", 0.3064], ["Gd", "1b", 0, 0, 0.5], ["As", "2d", "1/3", "2/3", 0.7601], ["O", "2d", "1/3", "2/3", 0.9749], ["O", "6i", 0.1795, 0.8205, 0.6743]], "relaxed_in": "r²SCAN", "starting_structure": "a calculated one from the Open Quantum Materials Database"}, "ground_state": {"method": "r²SCAN", "program": "dft", "energy_above_hull_meV_per_atom": 6, "magnetic_order": "ferromagnetic", "kind_of_order_is_decided_in_this_method": false}, "notes_on_the_results": {"notes": ["Every transition is moved up by 1.13 eV, which makes the least direct gap 5.86 eV, as in HSE06. The band gap in HSE06 is 5.75 eV, and without phonons nothing is absorbed between the two.", "The transition across r²SCAN's least direct gap, at Γ, is weak: its Kane energy 2|p|²/m is 0.65 eV, as a mean over polarisations (0.98 across c and 0.00 along c). That is summed over the 2 transitions within about 0.03 eV of the lowest. The first transition at that point whose mean Kane energy is 1 eV or more lies 0.74 eV higher.", "Some polarisation reaches 1 per μm at 6.00 eV, and at 6.09 eV all of them do, a spread of 0.09 eV. By axis, it is first reached at 6.00 eV across c and 6.09 eV along c.", "Up to 13 eV, the mean ε₂, smoothed by 0.1 eV, has peaks of 3.2 at 8.8 eV and 2.8 at 9.8 eV.", "The onsets share the error of HSE06's gap. In our tests on crystals other than halides to which it gave 4 to 6 eV, HSE06 missed 14 measured band gaps by 0.4 eV on average, nearly always too narrow, and 28 edges of absorption by as much, either way.", "The remaining notes are on the crystal's structure and ground state.", "The magnetic order is undecided, since the lowest states are too close to rank with confidence.", "The gap depends on the order: in r²SCAN and on the same k-points, another state, with opposed spins and no net moment, has a gap that is 0.08 eV wider."]}, "run_times": {"this_property": ["HSE06 single point with band energies (14 atoms, 36 k-points, bands at 3 k-points, spin-polarised): 27 s on 16 vCPUs (AMD EPYC).", "r²SCAN single point with independent-particle optics (14 atoms, 288 k-points, 125 bands, k·p interpolation between the k-points, spin-polarised): 63 s on 16 vCPUs (Intel Xeon).", "r²SCAN single point with independent-particle optics (14 atoms, 288 k-points, 1 k-point for the optics, 42 empty bands, spin-polarised): 33 s on 16 vCPUs (Intel Xeon).", "Together these used 33 vCPU-minutes."]}}